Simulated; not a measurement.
{"step": "Si2H6* → 2 SiH3*", "covered_by": "Si*, 3 in the cell, or 2.6 a nm²", "face": "NiSi(111)", "about": "Part of a network of reactions for the thermal atomic layer deposition of NiSi on itself. The slab was cut from the crystal at rev-vdW-DF2's lattice (a = 5.156, b = 3.364, c = 5.600 Å), and is 8.2 Å thick, with its lowest 57% of atoms held and Ni and Si outermost. In rev-vdW-DF2 it had the lowest surface energy, by only 1 to 3%, of 39 endings of 9 low-index faces that aren't polar, each in its smallest cell, at chemical potentials midway between those of the film's equilibria with its two neighbouring solids. In rev-vdW-DF2's tests of this slab with Cl, CO and an adatom, a finer k-mesh than the energies' moved an energy of adsorption by up to 0.01 eV (0.8%), a wider cell (where the site was the same) by 0.009 eV (0.7%), and more held layers by 0.03 eV (2.3%), where the percentages are of those energies' mean size.", "method": "Plane-wave PAW DFT in our DFT code. rev-vdW-DF2 made the structures and vibrations, from starts that learned potentials proposed, and r²SCAN+rVV10, optB88-vdW and RPBE are single points on those structures. optB88-vdW is close kin to rev-vdW-DF2, so their agreement shows little. RPBE has no dispersion, so it binds large fragments too weakly, to the slab and to each other. A star marks what is adsorbed. Energies are electronic, with no zero-point energy unless they say so. PET-MAD ran with D3 dispersion. The slab is Ni42Si48, with its lowest 51 atoms held, in a cell of 1.16 nm² by 25 Å, with a dipole correction. Its k-mesh is 2×2 shifted for structures and 3×3 shifted for energies, which are extrapolated from a Gaussian smearing of 0.2 eV. Each energy had a search for lower electronic states. rev-vdW-DF2's also tested for a magnet, and the other methods have spin only where it found one. In a bond or a structure the slab's atoms are marked (s) and the layer's (l), and z is from the slab's highest atom under the layer alone. Atoms count as bonded within 1.22 times the sum of their covalent radii plus 0.1 Å, and hollows of different stacking aren't told apart. Wavenumbers are with the slab held still, so by the reduced mass the stretch of a bond to one of its atoms is too low, by up to about half where that atom is much the lighter. The layer is held still too, so the stretch of a heavy atom's bond to one of its light atoms can be several times too low. The layer serves as the surface. Its atoms stay near their places in the lowest arrangement found in which all touch the slab, and none of the slab's moves by over about 1.8 Å. Each energy is taken against that layer alone. Whatever the equation names is added to the whole layer. Whether such a layer would form, or last at a process's temperature, isn't tested here. Each reactant and product is at its lowest found, in a cell of its own with the whole layer. But Si2H6* was sought by landing the free molecule, so a lower form may lie behind a barrier. A path may pass through such a form, and the values still count from the given one.", "the_layer_alone_in_rev-vdW-DF2": {"copies_by_their_bonds": {"Si to 2 Ni and 3 Si": 3}}, "search": "The learned potential PET-MAD began 18 scans and 40 guesses with the bonds half made, and refined the lowest. DFT tried 1 of its lowest paths, and a lower one may exist. Moves between sites are taken to be faster than the step.", "known_errors": ["Against 15 barriers of small molecules on Ru, Rh, Ir and NiAl, derived from measurements (three are those of functionals that match molecular beams, one of them RPBE), the mean absolute error was 0.41 eV (46% of the mean size) in rev-vdW-DF2, 0.50 (55%) in r²SCAN+rVV10, 0.35 (39%) in optB88-vdW and 0.16 (18%) in RPBE. On average rev-vdW-DF2 put the 7 from the gas 0.56 eV (77%) too low, the 5 splittings on the surface 0.29 eV (31%) too low and the 3 recombinations 0.28 eV (22%) too high. In rev-vdW-DF2, 29 differences between them of over 0.2 eV (0.87 on average) were 58% off, and 86% had the right sign. So rev-vdW-DF2 missed our pass mark (0.2 eV and 25%, with differences under 50% off and 85% right in sign). RPBE met it. Trends between faces are barely tested. No measured case had a halogen, a precursor or a large ligand, or was on Mo or a silicide.", "That check is of clean faces. Among spectators only two values were checked, water's binding among O on Ru and CO's barrier to burning among O on Rh (with 0.44 of a layer, against the measured 0.5), and the mean absolute error was 0.18 eV (20% of the mean size) in rev-vdW-DF2, 0.33 (37%) in r²SCAN+rVV10, 0.18 (21%) in optB88-vdW and 0.27 (30%) in RPBE. These are too few for a pass.", "A lower arrangement may exist. A fragment that is no step's reactant has seldom had such a start.", "Of 161 random states and tops on covered faces, a search twice as long from another seed found one lower by over 0.1 eV for 29 (18%), by 1.12 eV at most, and only a higher one for 25. It found one for 1 of the 2 that had none.", "In 14 random cases with no spin in the narrower cells, VASP's r²SCAN+rVV10 gave the saddles' heights over their two ends within 0.008 eV of this program's on average (1.0% of their mean size), and 0.04 eV at worst."], "outcome": "The top is a saddle that was converged on DFT's forces, with a negative curvature along its mode. DFT relaxations from its two sides gave the structures before and after it. Those could stop at 0.05 eV/Å, so either may be a shelf and no true minimum.", "top_above_the_reactants_eV": {"covered": {"rev-vdW-DF2": 0.67, "r²SCAN+rVV10": 0.62, "optB88-vdW": 0.86, "RPBE": 1.07, "range": "0.45 eV, 56% of their mean size (0.24 eV without RPBE)"}, "clean": {"rev-vdW-DF2": 0.53, "r²SCAN+rVV10": 0.53, "optB88-vdW": 0.59, "RPBE": 0.62}}, "top_above_the_free_molecule_eV": {"covered": {"rev-vdW-DF2": 0.28, "r²SCAN+rVV10": 0.25, "optB88-vdW": 0.38, "RPBE": 1.29, "range": "1.04 eV, 189% of their mean size (0.13 eV without RPBE)", "signs": "agree"}, "clean": {"rev-vdW-DF2": 0.08, "r²SCAN+rVV10": -0.07, "optB88-vdW": 0.28, "RPBE": 1.0}}, "top_above_the_products_eV": {"covered": {"rev-vdW-DF2": 1.65, "r²SCAN+rVV10": 1.76, "optB88-vdW": 1.8, "RPBE": 2.05, "range": "0.40 eV, 22% of their mean size (0.15 eV without RPBE)"}, "clean": {"rev-vdW-DF2": 1.94, "r²SCAN+rVV10": 2.0, "optB88-vdW": 2.19, "RPBE": 2.18}}, "reaction_energy_eV": {"covered": {"rev-vdW-DF2": -0.98, "r²SCAN+rVV10": -1.15, "optB88-vdW": -0.95, "RPBE": -0.98, "range": "0.20 eV, 20% of their mean size (0.20 eV without RPBE)", "signs": "agree"}, "clean": {"rev-vdW-DF2": -1.41, "r²SCAN+rVV10": -1.47, "optB88-vdW": -1.6, "RPBE": -1.56}}, "rise_of_the_top_from_the_clean_face_eV": {"rev-vdW-DF2": 0.2, "r²SCAN+rVV10": 0.32, "optB88-vdW": 0.1, "RPBE": 0.29, "range": "0.22 eV, 97% of their mean size (0.22 eV without RPBE)", "signs": "agree"}, "rates": {"about": "By transition-state theory, at kT/h over the highest in free energy of the top and the two sides, with no tunnelling, diffusion or count of equivalent paths. Where two fragments meet, a constant is per site, and is to be multiplied by both coverages. The adsorbate's atoms vibrate harmonically on a rigid slab, with imaginary modes and those under 50 cm⁻¹ raised to that, which understates the entropy of what is loosely bound. They leave out the layer's own vibrations and the entropy of its arrangements.", "°C": [200, 300, 400], "forward": {"rev-vdW-DF2_zero_point_change_to_the_top_eV": -0.02, "rev-vdW-DF2_prefactor_over_the_top_at_300_°C_per_s": "2.9e+10", "log10_rate_constant_per_s": {"rev-vdW-DF2": [3.6, 4.7, 5.5], "r²SCAN+rVV10": [4.1, 5.2, 5.9], "optB88-vdW": [1.6, 3.1, 4.1], "RPBE": [-0.7, 1.2, 2.6], "range": [4.8, 4.0, 3.3], "range_without_RPBE": [2.5, 2.1, 1.8]}}, "backward": {"rev-vdW-DF2_zero_point_change_to_the_top_eV": -0.02, "rev-vdW-DF2_prefactor_over_the_top_at_300_°C_per_s": "6.5e+10", "log10_rate_constant_per_s": {"rev-vdW-DF2": [-6.5, -3.6, -1.5], "r²SCAN+rVV10": [-7.7, -4.5, -2.3], "optB88-vdW": [-8.1, -4.9, -2.6], "RPBE": [-10.8, -7.0, -4.4], "range": [4.3, 3.4, 2.9], "range_without_RPBE": [1.6, 1.3, 1.1]}}, "from_the_gas": {"about": "Of an ideal gas that is trapped at every collision, and then either leaves or takes this step, on 15 sites a nm².", "collisions_per_site_and_s_at_10_Pa": [10000.0, 9300.0, 8600.0], "log10_chance_per_collision": {"rev-vdW-DF2": [-7.8, -7.2, -6.7], "r²SCAN+rVV10": [-7.5, -6.9, -6.4], "optB88-vdW": [-8.9, -8.1, -7.5], "RPBE": [-18.6, -16.1, -14.3], "range": [11.1, 9.2, 7.9], "range_without_RPBE": [1.4, 1.2, 1.1]}}}, "in_rev-vdW-DF2": {"apart": {"Si2H6*": "no bond to the slab", "SiH3*": "Si to 1 Si"}, "along_the_path": {"before": {"eV_against_the_top_on_the_structures_mesh": -0.65, "parting_Si1–Si5_Å": 2.35, "bonded": "no bond to the slab"}, "top": {"eV_against_the_top_on_the_structures_mesh": 0.0, "parting_Si1–Si5_Å": 2.62, "bonded": "Si to 1 Ni and 1 Si; H to 1 Ni; Si to 1 Si"}, "after": {"eV_against_the_top_on_the_structures_mesh": -0.81, "parting_Si1–Si5_Å": 3.47, "bonded": "Si to 1 Ni and 1 Si; Si to 1 Si"}}, "at_the_top": {"bonds_to_the_slab_Å": {"Si1–Ni(s)": [2.3], "Si1–Si(s)": [2.55], "H3–Ni(s)": [1.66], "Si5–Si(s)": [2.63]}, "own_bonds_Å": {"Si1–H2": 1.5, "Si1–H3": 1.63, "Si1–H4": 1.49, "Si1–Si5": 2.62, "Si5–H6": 1.49, "Si5–H7": 1.5, "Si5–H8": 1.5}, "bader_charge_e": 0.0, "bader_charges_e": {"Si1": 1.8, "H2": -0.62, "H3": -0.52, "H4": -0.63, "Si5": 1.88, "H6": -0.64, "H7": -0.64, "H8": -0.63}, "work_function_eV": {"the_layer_alone": 4.85, "with_it": 4.64}, "wavenumbers_cm-1": "46i 84 121 138 236 244 296 410 435 450 485 566 731 804 847 880 897 1166 1424 2070 2081 2097 2145 2170", "structure_Å": "Si1 0.00 0.00 1.95; H2 -0.24 1.00 3.05; H3 1.36 0.69 1.37; H4 0.42 -1.32 2.51; Si5 -2.60 -0.07 2.23; H6 -2.80 1.37 2.60; H7 -3.92 -0.64 1.78; H8 -2.23 -0.85 3.46; Si(s) -1.45 -0.14 -0.13; Ni(s) 0.71 0.62 -0.15"}}, "notes": ["Si2H6* is bound differently on the clean face (Si to 2 Ni and 1 Si; H to 1 Ni (×2)), so the two faces' values are of unlike states.", "Si2H6* is taken as it lands from the gas, with no full bond from its Si to the slab. A form with one may be much lower, and may be the one in which it lands on another face.", "In RPBE the reactant lies above the free molecule at this structure, so barriers and rates from that state mean little there."], "doubts": ["Some of these results are doubtful; see the notes after them."], "notes_on_the_results": {"doubts": ["In rev-vdW-DF2 3 of 5 starts of Si2H6* on the clean face didn't stay as they were. The lowest of those became SiH3SiH2* + H*, 0.91 eV below the given state, which may be short-lived."]}, "run_times": ["a search for a fragment's layers with the learned potential PET-MAD (111 atoms): 1,681 s on 16 vCPUs (AMD EPYC).", "anneals by molecular dynamics, and relaxations with a learned potential, and not DFT (93 atoms): 109 s on one shared H100.", "relaxations with a learned potential, and not DFT (93 atoms): 1 s on one shared H100.", "rev-vdW-DF2 relaxation of a slab in our DFT code, 3 runs (93 atoms): 56 to 74 s each on 16 vCPUs (AMD EPYC).", "rev-vdW-DF2 single point on a slab in our DFT code, with a search for lower electronic states, 3 runs (93 to 101 atoms): 19 to 360 s each on 16 vCPUs (AMD EPYC).", "a search for a fragment's poses with the learned potential PET-MAD (101 atoms): 332 s on 16 vCPUs (AMD EPYC).", "a search for a step's saddles with the learned potential PET-MAD (101 atoms): 1,779 s on 16 vCPUs (AMD EPYC).", "rev-vdW-DF2 search for a saddle and its ends in our DFT code, with the learned potential PET-MAD choosing the steps (101 atoms): 757 s on 16 vCPUs (AMD EPYC).", "r²SCAN+rVV10 single point on a slab in our DFT code, with a search for lower electronic states, 2 runs (93 to 101 atoms): 116 to 200 s each on 16 vCPUs (AMD EPYC).", "optB88-vdW single point on a slab in our DFT code, with a search for lower electronic states, 2 runs (93 to 101 atoms): 39 to 54 s each on 16 vCPUs (AMD EPYC).", "RPBE single point on a slab in our DFT code, with a search for lower electronic states, 2 runs (93 to 101 atoms): 47 to 57 s each on 16 vCPUs (AMD EPYC).", "rev-vdW-DF2 force constants of an adsorbate by finite differences in our DFT code, 2 runs (101 atoms): 403 to 423 s each on 16 vCPUs (AMD EPYC)."]}